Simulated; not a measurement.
{"formula": "Rh4Pt3Zn", "space_group": "C2/m", "property": "orbital make-up of the electronic states", "method": {"name": "r²SCAN, with Löwdin's projections of the states", "program": "our DFT code", "known_error": "In our tests on 61 crystals, our DFT code and VASP agreed within 0.05 eV on a centre and 1 point on a share nine times in ten, but another choice of orbitals often changes a share by 10 to 60% of itself, and typically moves a centre by 0.1 eV, or by 0.3 for an early metal's d and 0.7 for a metal's p."}, "notes": ["Our DFT code projects the states on free atoms' orbitals, made orthogonal by Löwdin's method, and our own script averages over energy, so counts and shares are approximate.", "A shell's centre is the mean energy of the middle 80% of its filled states, over all its element's atoms, and its marks are the means around their 10% and 90% points. Its count includes its share of the bonds, so a formally empty shell has one too.", "In our tests against measurement (in arXiv:1505.05245 and arXiv:2007.11150), r²SCAN put the d states of Zn and Cd 1.6 to 3.2 eV too high.", "Energies are from the Fermi level, and states are counted down to −12 eV, or −17 for Zn 3d. A shell may have gaps between its marks, so its centre is a mean and needn't be a level. Weight in a distant band can pull a mark far out, and the centre too.", "Densities of states are of both spins, and are converged to about 5%, except beside narrow peaks and in dips. Those at the Fermi level are averaged over about 0.1 eV, so beside a steep edge they take in its tail.", "The rest of the states lies in shells that aren't named, such as most elements' outer s, or in no orbital, as between the atoms. Most metals' empty p shells aren't projected on, so their neighbours' counts and shares take in part of that weight.", "These states are calculated without spin–orbit coupling, which would split Pt 5d."], "values": {"filled_shells": {"Rh 4d": {"electrons_per_atom": 8.3, "centre_eV": -2.71, "lower_mark_eV": -5.6, "upper_mark_eV": -0.6}, "Pt 5d": {"electrons_per_atom": 8.9, "centre_eV": -3.8, "lower_mark_eV": -6.0, "upper_mark_eV": -0.9}, "Zn 3d": {"electrons_per_atom": 10.0, "centre_eV": -7.22, "lower_mark_eV": -7.5, "upper_mark_eV": -6.0}}, "states_at_the_fermi_level_per_eV_per_atom": 1.28, "mean_states_per_eV_per_atom_in_ranges_from_the_fermi_level": {"−1.5 to 0 eV": 1.29, "−0.3 to 0 eV": 1.12, "0 to 0.3 eV": 1.32, "0 to 1.5 eV": 0.72}, "shares_at_the_fermi_level_percent": {"Rh 4d": 63, "Pt 5d": 32, "the rest": 5}, "states_at_the_fermi_level_per_eV_per_atom_of_its_element": {"Rh 4d": 1.61, "Pt 5d": 1.07, "Zn 3d": 0.023}}, "structure": {"cell": {"a": 8.581, "b": 3.865, "c": 7.711, "beta": 116.85}, "sites": [["Rh", "4i", 0.249, 0, 0.3772], ["Rh", "4i", 0.2484, 0, 0.8709], ["Pt", "2a", 0, 0, 0], ["Pt", "4i", 0.499, 0, 0.2555], ["Zn", "2c", 0, 0, 0.5]], "relaxed_in": "r²SCAN", "starting_structure": "a calculated one from the Alexandria database"}, "ground_state": {"method": "r²SCAN", "program": "our DFT code", "energy_above_hull_meV_per_atom": 59, "magnetic_order": "none"}, "notes_on_the_results": {"notes": ["Within 1.5 eV of the Fermi level the density of states, per eV and atom and averaged over about 0.1 eV, is highest (1.67) at −1.45 eV. Within 1.5 eV of the Fermi level it is lowest (0.25) at the upper end of that range."]}, "run_times": {"this_property": ["Our DFT code, r²SCAN single point with density of states (8 atoms, 10×10×10 k-mesh, 19×19×19 k-mesh for the density of states): 66 s on 16 vCPUs (AMD EPYC)."]}}